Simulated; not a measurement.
{"formula": "Ca3La2Ir2", "space_group": "C2/m", "property": "Bader charges", "method": {"name": "r²SCAN, with Bader's analysis of the density", "program": "our DFT code", "known_error": "In our tests on over 100 crystals, our DFT code's and VASP's mean charges of an element differed by 0.01 e in the median, and by about 0.3 e at most, in perchlorates, where our DFT code's match a calculation with all the electrons."}, "notes": ["Sites are numbered by element in the order of the structure's list, and are given only where an element's atoms differ by 0.05 e or more.", "A Bader charge is not an oxidation state: in a salt it's usually smaller, and in an alloy it also counts how the atoms share the space.", "Our own script averages the atoms' charges, and gives any maximum of the density on a bond between two like atoms of a non-metal or metalloid to those atoms.", "Electrons between the atoms, as in an electride, count as an atom's unless the density has a maximum there.", "The values leave out spin–orbit coupling."], "values": {"mean_charges_e": {"Ca": 1.05, "La": 0.89, "Ir": -2.47}, "charges_of_unlike_sites_e": {"Ca1": 1.13, "Ca2": 1.02}, "mean_basin_volumes_Å3": {"Ca": 20.8, "La": 31.9, "Ir": 41.9}}, "structure": {"cell": {"a": 13.001, "b": 4.053, "c": 8.581, "beta": 111.72}, "sites": [["Ca", "2a", 0, 0, 0], ["Ca", "4i", 0.1321, 0, 0.4235], ["La", "4i", 0.3267, 0, 0.1861], ["Ir", "4i", 0.313, 0, 0.803]], "relaxed_in": "r²SCAN", "starting_structure": "a calculated one from the Alexandria database"}, "ground_state": {"method": "r²SCAN", "program": "our DFT code", "energy_above_hull_meV_per_atom": 0, "magnetic_order": "none"}, "run_times": {"this_property": ["Our DFT code, r²SCAN single point with Bader charges (7 atoms, 441 k-points): 12 s on 16 vCPUs (AMD EPYC)."]}}